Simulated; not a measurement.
{"formula": "Cs3Ca2HgF9", "space_group": "P-3m1", "property": "spin–orbit splittings at the band edges", "method": {"name": "r²SCAN with spin–orbit coupling", "program": "dft", "known_error": "In our tests on 11 semiconductors with no atom heavier than tellurium, r²SCAN's split-off energies were typically 5% under the measured ones (in Carrier and Wei, arXiv:cond-mat/0403409), while its gaps are usually too narrow, and its spin splittings have had only one test against measurement (Sakano et al., arXiv:1205.3005)."}, "notes": ["The bands, and so the gap, were made self-consistent with spin–orbit coupling, with no atom moved.", "The crystal has an inversion, which with time reversal keeps every level twofold, so no band's spins are split.", "The remaining notes are on the crystal's structure and ground state.", "The gap of a halide in r²SCAN is typically 25 to 35% too narrow, by our tests.", "With spin–orbit coupling a gap in r²SCAN is usually too narrow, so it needn't be nearer the real one than the gap without."], "values": {"r²SCAN_gap_without_the_coupling_eV": 4.41, "r²SCAN_gap_with_the_coupling_eV": 4.3, "valence_top_at": "A", "conduction_bottom_at": "Γ", "valence_spin_splitting_meV": 0, "valence_spin_splitting_coefficient_α_eV_Å": 0, "conduction_spin_splitting_meV": 0, "conduction_spin_splitting_coefficient_α_eV_Å": 0}, "structure": {"cell": {"a": 6.417, "c": 7.868}, "sites": [["Cs", "1a", 0, 0, 0], ["Cs", "2d", "1/3", "2/3", 0.3387], ["Ca", "2d", "1/3", "2/3", 0.8386], ["Hg", "1b", 0, 0, 0.5], ["F", "3e", 0.5, 0, 0], ["F", "6i", 0.1693, 0.8307, 0.6706]], "relaxed_in": "r²SCAN", "starting_structure": "a calculated one from the Alexandria database"}, "ground_state": {"method": "r²SCAN", "program": "dft", "energy_above_hull_meV_per_atom": 1, "magnetic_order": "none"}, "notes_on_the_results": {"notes": ["Without the coupling, neither edge is a threefold level that lies clear of the other bands, so no split-off energy is given."]}, "run_times": {"this_property": ["r²SCAN+SOC single point with band energies (15 atoms, 36 k-points, with a search for the band edges over many further k-points): 11 s on 16 vCPUs (Intel Xeon)."]}}